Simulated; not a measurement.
{"material": "amorphous Al₀.₆B₀.₄O₁.₅ on GaN", "family": "amorphous insulators on GaN and silicon carbide", "design": {"channel": "GaN", "host": "Al", "guest": "B", "share": 0.4, "nitrogen": 0}, "what": "one periodic stack of amorphous Al₀.₆B₀.₄O₁.₅ and GaN(0001), with two interfaces", "formula": "Al31Ga120B21H18N120O87", "method": "Quenched from the melt with the learned potential PET-MAD, and partly relaxed in r²SCAN with the channel's inner planes held. The barriers use this stack's line-up, HSE06 edges for the channel, and dielectric-dependent PBE0 edges for the vibrating glass. The channel is two mirrored halves, whose backs are capped with hydrogen and face each other across a gap.", "check_against_measurements": {"summary": "Barriers for holes were compared with 18 photoemission values from three groups, mostly of simple oxides on GaN. A change of insulator within one group's values was 0.63 eV off, against 1.03 eV for predicting no change, but among the metal oxides alone it was hardly better than predicting no change. Barriers for electrons failed the same check (1.6 eV off, no better than no change), and oxynitrides, the interface's own dipole and the other properties are unchecked.", "properties": {"barrier for holes": {"bar": "missed, with an error in a change of 0.63 eV, where 0.5 was allowed and predicting no change gives 1.03", "least_change_taken_as_resolved": "0.65 eV"}}, "failed": {"barrier for electrons": "an error in a change of 1.63 eV, against a bar of 0.50 and 1.60 for predicting no change"}}, "known_limit": "Against 12 measured cases on GaN and SiC, ten of this method's conduction edges were within about 0.8 eV, as often high as low. MgO's was about 3 eV too low, and that of an oxide of Al and Ti 1.5 eV too high. So a change in the barrier for electrons between insulators was no better than predicting none.", "caveats": ["By our own rule, a cell is partly crystallised if its cations' strongest Bragg peak is over half a perfect crystal's. Glassy ones have 0.15 to 0.4 of it, and some lie between.", "The hybrid's gaps of these glasses can miss those of real films by about 2 eV either way. Silica's is 9.9 eV against a measured 8.9 (Afanas'ev and Stesmans, 2000), and MgO's barriers on GaN are 2.3 eV for holes and 0.1 for electrons, against a measured 1.2 and 2.8 (Supardan and colleagues, 2019)."], "against_photoemission": "This very pair wasn't compared. In the check's Al₂O₃ on GaN, the insulator's conduction edge over the channel's valence edge is 0.13 eV above the median of 3 series of measurements (whose values span 0.8 eV), and the barrier for holes is within 0.1 eV of the median of 2 series of measurements (whose values span 0.8 eV). In the check's Al₀.₆₄Ti₀.₃₆O₁.₆₈ on GaN, the insulator's conduction edge over the channel's valence edge is 1.55 eV above one group's measured value, and the barrier for holes is 0.66 eV above one group's measured value. This design may miss by another amount.", "quench_ps": 13.8, "partly_crystallised": false, "strongest_bragg_peak_of_the_cations": 0.205, "barriers_ev": {"electrons": 2.942, "holes": 2.228}, "r2scan_gap_at_one_k_point_ev": 2.407, "largest_force_left_ev_angstrom": 0.079, "structure_from_learned_potential": {"lattice_angstrom": [[9.567, 5.524, 0.0], [-9.567, 5.524, 0.0], [0.0, 0.0, 46.167]], "sites_fractional": [["Ga", 0.992, 0.4973, 0.6099], ["Ga", 0.1612, 0.8307, 0.609], ["Ga", 0.9913, 0.9966, 0.6071], ["Ga", 0.1617, 0.3324, 0.6075], ["Ga", 0.3301, 0.6705, 0.6091], ["Ga", 0.3303, 0.1706, 0.6057], ["Ga", 0.4957, 0.4979, 0.6044], ["Ga", 0.6609, 0.8325, 0.6046], ["Ga", 0.4953, 0.0013, 0.6075], ["Ga", 0.6607, 0.3304, 0.6047], ["Ga", 0.8296, 0.6697, 0.6108], ["Ga", 0.8259, 0.1631, 0.6083], ["N", 0.16, 0.6598, 0.5947], ["N", 0.3276, 0.0014, 0.5939], ["N", 0.1606, 0.1654, 0.594], ["N", 0.3278, 0.5014, 0.5944], ["N", 0.4931, 0.8342, 0.5932], ["N", 0.4967, 0.3342, 0.5916], ["N", 0.6628, 0.6642, 0.5929], ["N", 0.827, 0.0008, 0.5926], ["N", 0.6632, 0.1627, 0.5927], ["N", 0.8299, 0.5024, 0.595], ["N", 0.997, 0.8327, 0.5943], ["N", 0.9933, 0.3319, 0.5951], ["Ga", 0.1656, 0.6653, 0.5523], ["Ga", 0.3323, 0.9996, 0.5517], ["Ga", 0.1656, 0.1662, 0.5515], ["Ga", 0.3322, 0.5007, 0.5516], ["Ga", 0.4986, 0.8335, 0.5513], ["Ga", 0.4997, 0.3333, 0.5501], ["Ga", 0.6675, 0.6663, 0.5511], ["Ga", 0.8328, 0.0008, 0.551], ["Ga", 0.6665, 0.1651, 0.551], ["Ga", 0.834, 0.5017, 0.5523], ["Ga", 0.9997, 0.8328, 0.5522], ["Ga", 0.9986, 0.3335, 0.5522], ["N", 0.0, 0.5, 0.5376], ["N", 0.1667, 0.8333, 0.5376], ["N", 0.0, 0.0, 0.5376], ["N", 0.1667, 0.3333, 0.5376], ["N", 0.3333, 0.6667, 0.5376], ["N", 0.3333, 0.1667, 0.5376], ["N", 0.5, 0.5, 0.5376], ["N", 0.6667, 0.8333, 0.5376], ["N", 0.5, 0.0, 0.5376], ["N", 0.6667, 0.3333, 0.5376], ["N", 0.8333, 0.6667, 0.5376], ["N", 0.8333, 0.1667, 0.5376], ["Ga", 0.0, 0.5, 0.4952], ["Ga", 0.1667, 0.8333, 0.4952], ["Ga", 0.0, 0.0, 0.4952], ["Ga", 0.1667, 0.3333, 0.4952], ["Ga", 0.3333, 0.6667, 0.4952], ["Ga", 0.3333, 0.1667, 0.4952], ["Ga", 0.5, 0.5, 0.4952], ["Ga", 0.6667, 0.8333, 0.4952], ["Ga", 0.5, 0.0, 0.4952], ["Ga", 0.6667, 0.3333, 0.4952], ["Ga", 0.8333, 0.6667, 0.4952], ["Ga", 0.8333, 0.1667, 0.4952], ["N", 0.1667, 0.6667, 0.4814], ["N", 0.3333, 1.0, 0.4814], ["N", 0.1667, 0.1667, 0.4814], ["N", 0.3333, 0.5, 0.4814], ["N", 0.5, 0.8333, 0.4814], ["N", 0.5, 0.3333, 0.4814], ["N", 0.6667, 0.6667, 0.4814], ["N", 0.8333, 1.0, 0.4814], ["N", 0.6667, 0.1667, 0.4814], ["N", 0.8333, 0.5, 0.4814], ["N", 0.0, 0.8333, 0.4814], ["N", 1.0, 0.3333, 0.4814], ["Ga", 0.1667, 0.6667, 0.439], ["Ga", 0.3333, 1.0, 0.439], ["Ga", 0.1667, 0.1667, 0.439], ["Ga", 0.3333, 0.5, 0.439], ["Ga", 0.5, 0.8333, 0.439], ["Ga", 0.5, 0.3333, 0.439], ["Ga", 0.6667, 0.6667, 0.439], ["Ga", 0.8333, 1.0, 0.439], ["Ga", 0.6667, 0.1667, 0.439], ["Ga", 0.8333, 0.5, 0.439], ["Ga", 0.0, 0.8333, 0.439], ["Ga", 1.0, 0.3333, 0.439], ["N", 0.0, 0.5, 0.4251], ["N", 0.1667, 0.8333, 0.4251], ["N", 0.0, 0.0, 0.4251], ["N", 0.1667, 0.3333, 0.4251], ["N", 0.3333, 0.6667, 0.4251], ["N", 0.3333, 0.1667, 0.4251], ["N", 0.5, 0.5, 0.4251], ["N", 0.6667, 0.8333, 0.4251], ["N", 0.5, 0.0, 0.4251], ["N", 0.6667, 0.3333, 0.4251], ["N", 0.8333, 0.6667, 0.4251], ["N", 0.8333, 0.1667, 0.4251], ["Ga", 0.0, 0.5, 0.3827], ["Ga", 0.1667, 0.8333, 0.3827], ["Ga", 0.0, 0.0, 0.3827], ["Ga", 0.1667, 0.3333, 0.3827], ["Ga", 0.3333, 0.6667, 0.3827], ["Ga", 0.3333, 0.1667, 0.3827], ["Ga", 0.5, 0.5, 0.3827], ["Ga", 0.6667, 0.8333, 0.3827], ["Ga", 0.5, 0.0, 0.3827], ["Ga", 0.6667, 0.3333, 0.3827], ["Ga", 0.8333, 0.6667, 0.3827], ["Ga", 0.8333, 0.1667, 0.3827], ["N", 0.1667, 0.6667, 0.3689], ["N", 0.3333, 1.0, 0.3689], ["N", 0.1667, 0.1667, 0.3689], ["N", 0.3333, 0.5, 0.3689], ["N", 0.5, 0.8333, 0.3689], ["N", 0.5, 0.3333, 0.3689], ["N", 0.6667, 0.6667, 0.3689], ["N", 0.8333, 1.0, 0.3689], ["N", 0.6667, 0.1667, 0.3689], ["N", 0.8333, 0.5, 0.3689], ["N", 0.0, 0.8333, 0.3689], ["N", 1.0, 0.3333, 0.3689], ["H", 0.3333, 1.0, 0.3468], ["H", 0.1667, 0.1667, 0.3468], ["H", 0.3333, 0.5, 0.3468], ["H", 0.5, 0.8333, 0.3468], ["H", 0.6667, 0.6667, 0.3468], ["H", 0.6667, 0.1667, 0.3468], ["H", 0.8333, 0.5, 0.3468], ["H", 0.0, 0.8333, 0.3468], ["H", 1.0, 0.3333, 0.3468], ["Ga", 0.0082, 0.4964, 0.001], ["Ga", 0.1752, 0.8464, 0.9982], ["Ga", 0.9999, 0.0026, 0.0067], ["Ga", 0.1688, 0.3339, 0.001], ["Ga", 0.3452, 0.6764, 0.0026], ["Ga", 0.3519, 0.1761, 0.9992], ["Ga", 0.4893, 0.4949, 0.9977], ["Ga", 0.6452, 0.8365, 0.9974], ["Ga", 0.5119, 0.0222, 0.9976], ["Ga", 0.6714, 0.3548, 0.0003], ["Ga", 0.8303, 0.6667, 0.9995], ["Ga", 0.8237, 0.1633, 0.996], ["N", 0.1717, 0.6741, 0.0111], ["N", 0.3355, 0.0018, 0.0149], ["N", 0.1731, 0.1663, 0.0127], ["N", 0.3293, 0.5023, 0.0151], ["N", 0.499, 0.8499, 0.0163], ["N", 0.5043, 0.3431, 0.0156], ["N", 0.662, 0.672, 0.011], ["N", 0.8285, 0.9981, 0.0114], ["N", 0.6745, 0.1881, 0.0132], ["N", 0.8482, 0.5102, 0.0142], ["N", 0.0014, 0.8349, 0.0129], ["N", 0.9976, 0.3254, 0.0145], ["Ga", 0.1676, 0.6681, 0.0554], ["Ga", 0.3345, 0.9997, 0.0561], ["Ga", 0.1701, 0.1685, 0.0564], ["Ga", 0.3335, 0.5001, 0.0566], ["Ga", 0.5005, 0.8362, 0.057], ["Ga", 0.5008, 0.3346, 0.0567], ["Ga", 0.665, 0.6672, 0.0546], ["Ga", 0.83, 0.9999, 0.0558], ["Ga", 0.6675, 0.1694, 0.0553], ["Ga", 0.8349, 0.5004, 0.0563], ["Ga", 0.0005, 0.8316, 0.0564], ["Ga", 0.9989, 0.3315, 0.056], ["N", 0.0, 0.5, 0.0701], ["N", 0.1667, 0.8333, 0.0701], ["N", 0.0, 0.0, 0.0701], ["N", 0.1667, 0.3333, 0.0701], ["N", 0.3333, 0.6667, 0.0701], ["N", 0.3333, 0.1667, 0.0701], ["N", 0.5, 0.5, 0.0701], ["N", 0.6667, 0.8333, 0.0701], ["N", 0.5, 0.0, 0.0701], ["N", 0.6667, 0.3333, 0.0701], ["N", 0.8333, 0.6667, 0.0701], ["N", 0.8333, 0.1667, 0.0701], ["Ga", 0.0, 0.5, 0.1125], ["Ga", 0.1667, 0.8333, 0.1125], ["Ga", 0.0, 0.0, 0.1125], ["Ga", 0.1667, 0.3333, 0.1125], ["Ga", 0.3333, 0.6667, 0.1125], ["Ga", 0.3333, 0.1667, 0.1125], ["Ga", 0.5, 0.5, 0.1125], ["Ga", 0.6667, 0.8333, 0.1125], ["Ga", 0.5, 0.0, 0.1125], ["Ga", 0.6667, 0.3333, 0.1125], ["Ga", 0.8333, 0.6667, 0.1125], ["Ga", 0.8333, 0.1667, 0.1125], ["N", 0.1667, 0.6667, 0.1264], ["N", 0.3333, 1.0, 0.1264], ["N", 0.1667, 0.1667, 0.1264], ["N", 0.3333, 0.5, 0.1264], ["N", 0.5, 0.8333, 0.1264], ["N", 0.5, 0.3333, 0.1264], ["N", 0.6667, 0.6667, 0.1264], ["N", 0.8333, 1.0, 0.1264], ["N", 0.6667, 0.1667, 0.1264], ["N", 0.8333, 0.5, 0.1264], ["N", 0.0, 0.8333, 0.1264], ["N", 1.0, 0.3333, 0.1264], ["Ga", 0.1667, 0.6667, 0.1688], ["Ga", 0.3333, 1.0, 0.1688], ["Ga", 0.1667, 0.1667, 0.1688], ["Ga", 0.3333, 0.5, 0.1688], ["Ga", 0.5, 0.8333, 0.1688], ["Ga", 0.5, 0.3333, 0.1688], ["Ga", 0.6667, 0.6667, 0.1688], ["Ga", 0.8333, 1.0, 0.1688], ["Ga", 0.6667, 0.1667, 0.1688], ["Ga", 0.8333, 0.5, 0.1688], ["Ga", 0.0, 0.8333, 0.1688], ["Ga", 1.0, 0.3333, 0.1688], ["N", 0.0, 0.5, 0.1826], ["N", 0.1667, 0.8333, 0.1826], ["N", 0.0, 0.0, 0.1826], ["N", 0.1667, 0.3333, 0.1826], ["N", 0.3333, 0.6667, 0.1826], ["N", 0.3333, 0.1667, 0.1826], ["N", 0.5, 0.5, 0.1826], ["N", 0.6667, 0.8333, 0.1826], ["N", 0.5, 0.0, 0.1826], ["N", 0.6667, 0.3333, 0.1826], ["N", 0.8333, 0.6667, 0.1826], ["N", 0.8333, 0.1667, 0.1826], ["Ga", 0.0, 0.5, 0.225], ["Ga", 0.1667, 0.8333, 0.225], ["Ga", 0.0, 0.0, 0.225], ["Ga", 0.1667, 0.3333, 0.225], ["Ga", 0.3333, 0.6667, 0.225], ["Ga", 0.3333, 0.1667, 0.225], ["Ga", 0.5, 0.5, 0.225], ["Ga", 0.6667, 0.8333, 0.225], ["Ga", 0.5, 0.0, 0.225], ["Ga", 0.6667, 0.3333, 0.225], ["Ga", 0.8333, 0.6667, 0.225], ["Ga", 0.8333, 0.1667, 0.225], ["N", 0.1667, 0.6667, 0.2389], ["N", 0.3333, 1.0, 0.2389], ["N", 0.1667, 0.1667, 0.2389], ["N", 0.3333, 0.5, 0.2389], ["N", 0.5, 0.8333, 0.2389], ["N", 0.5, 0.3333, 0.2389], ["N", 0.6667, 0.6667, 0.2389], ["N", 0.8333, 1.0, 0.2389], ["N", 0.6667, 0.1667, 0.2389], ["N", 0.8333, 0.5, 0.2389], ["N", 0.0, 0.8333, 0.2389], ["N", 1.0, 0.3333, 0.2389], ["H", 0.3333, 1.0, 0.261], ["H", 0.1667, 0.1667, 0.261], ["H", 0.3333, 0.5, 0.261], ["H", 0.5, 0.8333, 0.261], ["H", 0.6667, 0.6667, 0.261], ["H", 0.6667, 0.1667, 0.261], ["H", 0.8333, 0.5, 0.261], ["H", 0.0, 0.8333, 0.261], ["H", 1.0, 0.3333, 0.261], ["O", 0.5418, 0.0668, 0.8145], ["B", 0.6007, 0.5954, 0.845], ["O", 0.6149, 0.3028, 0.8242], ["O", 0.136, 0.3091, 0.9599], ["O", 0.0416, 0.4649, 0.9626], ["O", 0.9398, 0.449, 0.6506], ["O", 0.2195, 0.3679, 0.8657], ["Al", 0.7853, 0.809, 0.6654], ["O", 0.0325, 0.3666, 0.9189], ["O", 0.1645, 0.4082, 0.7364], ["B", 0.5228, 0.4, 0.8816], ["Al", 0.6084, 0.7094, 0.8961], ["Al", 0.1947, 0.9594, 0.8838], ["O", 0.2699, 0.8519, 0.8809], ["O", 0.9141, 0.4925, 0.7576], ["O", 0.8148, 0.1617, 0.6508], ["Al", 0.8023, 0.0563, 0.8046], ["B", 0.1633, 0.6523, 0.7111], ["O", 0.4168, 0.3094, 0.8643], ["O", 0.5319, 0.5066, 0.8245], ["B", 0.1515, 0.4375, 0.8635], ["Al", 0.573, 0.6267, 0.7237], ["Al", 0.9483, 0.2343, 0.8926], ["Al", 0.9739, 0.9808, 0.7234], ["O", 0.8247, 0.6904, 0.6494], ["O", 0.072, 0.4781, 0.8024], ["O", 0.7677, 0.8712, 0.8944], ["Al", 0.1318, 0.9236, 0.7647], ["O", 0.6572, 0.7734, 0.7482], ["Al", 0.3564, 0.0426, 0.9391], ["O", 0.6071, 0.4905, 0.7291], ["O", 0.6318, 0.2808, 0.6424], ["O", 0.7345, 0.6021, 0.7805], ["O", 0.0284, 0.2409, 0.691], ["O", 0.4685, 0.9969, 0.6474], ["O", 0.1321, 0.013, 0.7071], ["B", 0.1474, 0.3339, 0.6749], ["Al", 0.9744, 0.3231, 0.8211], ["B", 0.6808, 0.3767, 0.9191], ["O", 0.7669, 0.1141, 0.9003], ["Al", 0.9152, 0.0943, 0.6684], ["B", 0.9397, 0.5046, 0.6777], ["Al", 0.6818, 0.9657, 0.8757], ["O", 0.1893, 0.8964, 0.9571], ["O", 0.5724, 0.3443, 0.9006], ["O", 0.9543, 0.856, 0.7509], ["B", 0.6495, 0.2044, 0.819], ["Al", 0.4974, 0.6544, 0.6609], ["O", 0.6421, 0.0142, 0.9694], ["Al", 0.325, 0.8464, 0.6646], ["Al", 0.2325, 0.233, 0.8852], ["O", 0.6199, 0.6878, 0.6885], ["Al", 0.4378, 0.9038, 0.893], ["O", 0.4727, 0.699, 0.9719], ["O", 0.3685, 0.3685, 0.9681], ["O", 0.6878, 0.7338, 0.8449], ["O", 0.4946, 0.3365, 0.6842], ["O", 0.1122, 0.7588, 0.7848], ["Al", 0.2274, 0.733, 0.8506], ["B", 0.096, 0.8133, 0.8111], ["Al", 0.7573, 0.2803, 0.6656], ["O", 0.4855, 0.0017, 0.9247], ["O", 0.7749, 0.5203, 0.9221], ["O", 0.2359, 0.9037, 0.7334], ["O", 0.2568, 0.106, 0.7637], ["O", 0.7379, 0.969, 0.8398], ["B", 0.4435, 0.3519, 0.6589], ["O", 0.5226, 0.8063, 0.8879], ["Al", 0.0441, 0.7809, 0.9334], ["O", 0.0268, 0.1308, 0.893], ["O", 0.1724, 0.7992, 0.6465], ["O", 0.6204, 0.2006, 0.6923], ["B", 0.3262, 0.2053, 0.7831], ["O", 0.0847, 0.6643, 0.9199], ["Al", 0.1354, 0.5512, 0.9294], ["O", 0.5826, 0.5495, 0.8761], ["O", 0.3126, 0.6122, 0.9331], ["B", 0.3089, 0.8209, 0.7328], ["B", 0.8261, 0.3688, 0.7455], ["Al", 0.0897, 0.0723, 0.8261], ["O", 0.0906, 0.9327, 0.8042], ["O", 0.3697, 0.2208, 0.6451], ["O", 0.2008, 0.5759, 0.8635], ["O", 0.889, 0.7002, 0.957], ["O", 0.5448, 0.6408, 0.9296], ["O", 0.2907, 0.0861, 0.9094], ["Al", 0.4615, 0.3245, 0.8246], ["B", 0.2344, 0.9831, 0.7084], ["O", 0.1837, 0.6673, 0.7408], ["B", 0.2752, 0.4713, 0.7189], ["O", 0.2625, 0.4392, 0.6883], ["O", 0.6442, 0.8026, 0.6436], ["O", 0.9375, 0.9834, 0.6448], ["O", 0.3994, 0.5751, 0.7273], ["Al", 0.4771, 0.1497, 0.6671], ["O", 0.9973, 0.3458, 0.8603], ["O", 0.9272, 0.9268, 0.8461], ["O", 0.4631, 0.3198, 0.7813], ["O", 0.8804, 0.2091, 0.9565], ["O", 0.9764, 0.108, 0.7443], ["O", 0.3329, 0.0095, 0.6877], ["O", 0.6839, 0.3334, 0.7456], ["O", 0.7059, 0.0292, 0.7738], ["O", 0.3798, 0.8381, 0.8307], ["O", 0.7867, 0.224, 0.8162], ["Al", 0.0041, 0.2604, 0.7304], ["O", 0.8533, 0.9471, 0.6938], ["O", 0.0964, 0.7635, 0.8372], ["O", 0.4355, 0.8667, 0.7444], ["O", 0.0567, 0.5724, 0.6941], ["O", 0.5446, 0.0142, 0.8638], ["O", 0.4463, 0.1443, 0.9687], ["O", 0.1743, 0.0749, 0.8605], ["O", 0.8041, 0.8814, 0.8016], ["Al", 0.6845, 0.1172, 0.9359], ["B", 0.486, 0.9688, 0.8357], ["Al", 0.0721, 0.5828, 0.7744], ["O", 0.2834, 0.3227, 0.919], ["Al", 0.7932, 0.7727, 0.7722], ["Al", 0.594, 0.8913, 0.7548], ["B", 0.7893, 0.8673, 0.8329], ["O", 0.863, 0.2857, 0.7315], ["O", 0.2882, 0.7638, 0.7008], ["Al", 0.944, 0.9502, 0.8846], ["B", 0.4413, 0.6488, 0.9435], ["O", 0.278, 0.2038, 0.8116], ["O", 0.6986, 0.2822, 0.9332], ["B", 0.7803, 0.5667, 0.9491], ["B", 0.2693, 0.3368, 0.9468], ["O", 0.9905, 0.1665, 0.8142], ["O", 0.6875, 0.4914, 0.9705], ["O", 0.8088, 0.4473, 0.689], ["O", 0.3658, 0.6961, 0.6499], ["Al", 0.6382, 0.3646, 0.7084], ["O", 0.0279, 0.8687, 0.9022], ["Al", 0.6296, 0.4424, 0.7651], ["O", 0.467, 0.4793, 0.6463], ["O", 0.1362, 0.3023, 0.6467], ["B", 0.0116, 0.3275, 0.9499]]}, "structure_after_r2scan": {"lattice_angstrom": [[9.567, 5.524, 0.0], [-9.567, 5.524, 0.0], [0.0, 0.0, 46.167]], "sites_fractional": [["Ga", 0.9931, 0.4944, 0.6099], ["Ga", 0.1624, 0.8275, 0.6094], ["Ga", 0.9924, 0.9937, 0.6074], ["Ga", 0.1629, 0.3305, 0.6079], ["Ga", 0.3311, 0.667, 0.6092], ["Ga", 0.3312, 0.1674, 0.6061], ["Ga", 0.4971, 0.4949, 0.6048], ["Ga", 0.6617, 0.8294, 0.6053], ["Ga", 0.4963, 0.9984, 0.6075], ["Ga", 0.6622, 0.3274, 0.6051], ["Ga", 0.8304, 0.6662, 0.6109], ["Ga", 0.8275, 0.1599, 0.6086], ["N", 0.1612, 0.6574, 0.5948], ["N", 0.3286, 0.9987, 0.5941], ["N", 0.1617, 0.1634, 0.5943], ["N", 0.3294, 0.4987, 0.5946], ["N", 0.4945, 0.8315, 0.5934], ["N", 0.4978, 0.3313, 0.5919], ["N", 0.6637, 0.6616, 0.593], ["N", 0.8277, 0.9977, 0.5929], ["N", 0.6649, 0.16, 0.5928], ["N", 0.8308, 0.4993, 0.5951], ["N", 0.9981, 0.8299, 0.5946], ["N", 0.9944, 0.3291, 0.5952], ["Ga", 0.1658, 0.6651, 0.5523], ["Ga", 0.3323, 0.9993, 0.5518], ["Ga", 0.1657, 0.1659, 0.5517], ["Ga", 0.3323, 0.5005, 0.5517], ["Ga", 0.4989, 0.8332, 0.5514], ["Ga", 0.4999, 0.3331, 0.5503], ["Ga", 0.6676, 0.6661, 0.5513], ["Ga", 0.8328, 0.0005, 0.5512], ["Ga", 0.6667, 0.1648, 0.5511], ["Ga", 0.834, 0.5014, 0.5523], ["Ga", 0.9999, 0.8325, 0.5523], ["Ga", 0.9988, 0.3331, 0.5523], ["N", 0.0, 0.5, 0.5376], ["N", 0.1667, 0.8333, 0.5376], ["N", 0.0, 0.0, 0.5376], ["N", 0.1667, 0.3333, 0.5376], ["N", 0.3333, 0.6667, 0.5376], ["N", 0.3333, 0.1667, 0.5376], ["N", 0.5, 0.5, 0.5376], ["N", 0.6667, 0.8333, 0.5376], ["N", 0.5, 0.0, 0.5376], ["N", 0.6667, 0.3333, 0.5376], ["N", 0.8333, 0.6667, 0.5376], ["N", 0.8333, 0.1667, 0.5376], ["Ga", 0.0, 0.5, 0.4952], ["Ga", 0.1667, 0.8333, 0.4952], ["Ga", 0.0, 0.0, 0.4952], ["Ga", 0.1667, 0.3333, 0.4952], ["Ga", 0.3333, 0.6667, 0.4952], ["Ga", 0.3333, 0.1667, 0.4952], ["Ga", 0.5, 0.5, 0.4952], ["Ga", 0.6667, 0.8333, 0.4952], ["Ga", 0.5, 0.0, 0.4952], ["Ga", 0.6667, 0.3333, 0.4952], ["Ga", 0.8333, 0.6667, 0.4952], ["Ga", 0.8333, 0.1667, 0.4952], ["N", 0.1667, 0.6667, 0.4814], ["N", 0.3333, 1.0, 0.4814], ["N", 0.1667, 0.1667, 0.4814], ["N", 0.3333, 0.5, 0.4814], ["N", 0.5, 0.8333, 0.4814], ["N", 0.5, 0.3333, 0.4814], ["N", 0.6667, 0.6667, 0.4814], ["N", 0.8333, 1.0, 0.4814], ["N", 0.6667, 0.1667, 0.4814], ["N", 0.8333, 0.5, 0.4814], ["N", 0.0, 0.8333, 0.4814], ["N", 1.0, 0.3333, 0.4814], ["Ga", 0.1667, 0.6667, 0.439], ["Ga", 0.3333, 1.0, 0.439], ["Ga", 0.1667, 0.1667, 0.439], ["Ga", 0.3333, 0.5, 0.439], ["Ga", 0.5, 0.8333, 0.439], ["Ga", 0.5, 0.3333, 0.439], ["Ga", 0.6667, 0.6667, 0.439], ["Ga", 0.8333, 1.0, 0.439], ["Ga", 0.6667, 0.1667, 0.439], ["Ga", 0.8333, 0.5, 0.439], ["Ga", 0.0, 0.8333, 0.439], ["Ga", 1.0, 0.3333, 0.439], ["N", 0.0, 0.5, 0.4251], ["N", 0.1667, 0.8333, 0.4251], ["N", 0.0, 0.0, 0.4251], ["N", 0.1667, 0.3333, 0.4251], ["N", 0.3333, 0.6667, 0.4251], ["N", 0.3333, 0.1667, 0.4251], ["N", 0.5, 0.5, 0.4251], ["N", 0.6667, 0.8333, 0.4251], ["N", 0.5, 0.0, 0.4251], ["N", 0.6667, 0.3333, 0.4251], ["N", 0.8333, 0.6667, 0.4251], ["N", 0.8333, 0.1667, 0.4251], ["Ga", 0.0, 0.5, 0.3827], ["Ga", 0.1667, 0.8333, 0.3827], ["Ga", 0.0, 0.0, 0.3827], ["Ga", 0.1667, 0.3333, 0.3827], ["Ga", 0.3333, 0.6667, 0.3827], ["Ga", 0.3333, 0.1667, 0.3827], ["Ga", 0.5, 0.5, 0.3827], ["Ga", 0.6667, 0.8333, 0.3827], ["Ga", 0.5, 0.0, 0.3827], ["Ga", 0.6667, 0.3333, 0.3827], ["Ga", 0.8333, 0.6667, 0.3827], ["Ga", 0.8333, 0.1667, 0.3827], ["N", 0.1667, 0.6667, 0.3689], ["N", 0.3333, 1.0, 0.3689], ["N", 0.1667, 0.1667, 0.3689], ["N", 0.3333, 0.5, 0.3689], ["N", 0.5, 0.8333, 0.3689], ["N", 0.5, 0.3333, 0.3689], ["N", 0.6667, 0.6667, 0.3689], ["N", 0.8333, 1.0, 0.3689], ["N", 0.6667, 0.1667, 0.3689], ["N", 0.8333, 0.5, 0.3689], ["N", 0.0, 0.8333, 0.3689], ["N", 1.0, 0.3333, 0.3689], ["H", 0.3333, 1.0, 0.3468], ["H", 0.1667, 0.1667, 0.3468], ["H", 0.3333, 0.5, 0.3468], ["H", 0.5, 0.8333, 0.3468], ["H", 0.6667, 0.6667, 0.3468], ["H", 0.6667, 0.1667, 0.3468], ["H", 0.8333, 0.5, 0.3468], ["H", 0.0, 0.8333, 0.3468], ["H", 1.0, 0.3333, 0.3468], ["Ga", 0.0104, 0.4949, 0.0008], ["Ga", 0.1777, 0.8454, 0.9986], ["Ga", 0.002, 0.0018, 0.0068], ["Ga", 0.1709, 0.3322, 0.0014], ["Ga", 0.3473, 0.6745, 0.0022], ["Ga", 0.3547, 0.1767, 0.9989], ["Ga", 0.4934, 0.4949, 0.9979], ["Ga", 0.6471, 0.8393, 0.9966], ["Ga", 0.5128, 0.021, 0.9977], ["Ga", 0.6735, 0.3528, 0.0003], ["Ga", 0.8322, 0.6659, 0.9998], ["Ga", 0.828, 0.1626, 0.9969], ["N", 0.1737, 0.6726, 0.0111], ["N", 0.3367, 0.0019, 0.0151], ["N", 0.175, 0.1653, 0.0131], ["N", 0.332, 0.5011, 0.015], ["N", 0.4992, 0.8481, 0.0161], ["N", 0.5076, 0.3423, 0.0157], ["N", 0.6648, 0.6728, 0.0109], ["N", 0.831, 0.9974, 0.0121], ["N", 0.6765, 0.1861, 0.0131], ["N", 0.8503, 0.509, 0.0141], ["N", 0.0035, 0.8341, 0.0129], ["N", 0.0005, 0.3252, 0.0148], ["Ga", 0.168, 0.6679, 0.0553], ["Ga", 0.3346, 0.9999, 0.0562], ["Ga", 0.1703, 0.1682, 0.0565], ["Ga", 0.3337, 0.5001, 0.0566], ["Ga", 0.5004, 0.8361, 0.0568], ["Ga", 0.501, 0.3344, 0.0567], ["Ga", 0.6653, 0.6675, 0.0545], ["Ga", 0.8302, 0.9996, 0.0559], ["Ga", 0.6675, 0.1692, 0.0554], ["Ga", 0.8352, 0.5002, 0.0562], ["Ga", 0.0008, 0.8315, 0.0564], ["Ga", 0.9993, 0.3316, 0.0562], ["N", 0.0, 0.5, 0.0701], ["N", 0.1667, 0.8333, 0.0701], ["N", 0.0, 0.0, 0.0701], ["N", 0.1667, 0.3333, 0.0701], ["N", 0.3333, 0.6667, 0.0701], ["N", 0.3333, 0.1667, 0.0701], ["N", 0.5, 0.5, 0.0701], ["N", 0.6667, 0.8333, 0.0701], ["N", 0.5, 0.0, 0.0701], ["N", 0.6667, 0.3333, 0.0701], ["N", 0.8333, 0.6667, 0.0701], ["N", 0.8333, 0.1667, 0.0701], ["Ga", 0.0, 0.5, 0.1125], ["Ga", 0.1667, 0.8333, 0.1125], ["Ga", 0.0, 0.0, 0.1125], ["Ga", 0.1667, 0.3333, 0.1125], ["Ga", 0.3333, 0.6667, 0.1125], ["Ga", 0.3333, 0.1667, 0.1125], ["Ga", 0.5, 0.5, 0.1125], ["Ga", 0.6667, 0.8333, 0.1125], ["Ga", 0.5, 0.0, 0.1125], ["Ga", 0.6667, 0.3333, 0.1125], ["Ga", 0.8333, 0.6667, 0.1125], ["Ga", 0.8333, 0.1667, 0.1125], ["N", 0.1667, 0.6667, 0.1264], ["N", 0.3333, 1.0, 0.1264], ["N", 0.1667, 0.1667, 0.1264], ["N", 0.3333, 0.5, 0.1264], ["N", 0.5, 0.8333, 0.1264], ["N", 0.5, 0.3333, 0.1264], ["N", 0.6667, 0.6667, 0.1264], ["N", 0.8333, 1.0, 0.1264], ["N", 0.6667, 0.1667, 0.1264], ["N", 0.8333, 0.5, 0.1264], ["N", 0.0, 0.8333, 0.1264], ["N", 1.0, 0.3333, 0.1264], ["Ga", 0.1667, 0.6667, 0.1688], ["Ga", 0.3333, 1.0, 0.1688], ["Ga", 0.1667, 0.1667, 0.1688], ["Ga", 0.3333, 0.5, 0.1688], ["Ga", 0.5, 0.8333, 0.1688], ["Ga", 0.5, 0.3333, 0.1688], ["Ga", 0.6667, 0.6667, 0.1688], ["Ga", 0.8333, 1.0, 0.1688], ["Ga", 0.6667, 0.1667, 0.1688], ["Ga", 0.8333, 0.5, 0.1688], ["Ga", 0.0, 0.8333, 0.1688], ["Ga", 1.0, 0.3333, 0.1688], ["N", 0.0, 0.5, 0.1826], ["N", 0.1667, 0.8333, 0.1826], ["N", 0.0, 0.0, 0.1826], ["N", 0.1667, 0.3333, 0.1826], ["N", 0.3333, 0.6667, 0.1826], ["N", 0.3333, 0.1667, 0.1826], ["N", 0.5, 0.5, 0.1826], ["N", 0.6667, 0.8333, 0.1826], ["N", 0.5, 0.0, 0.1826], ["N", 0.6667, 0.3333, 0.1826], ["N", 0.8333, 0.6667, 0.1826], ["N", 0.8333, 0.1667, 0.1826], ["Ga", 0.0, 0.5, 0.225], ["Ga", 0.1667, 0.8333, 0.225], ["Ga", 0.0, 0.0, 0.225], ["Ga", 0.1667, 0.3333, 0.225], ["Ga", 0.3333, 0.6667, 0.225], ["Ga", 0.3333, 0.1667, 0.225], ["Ga", 0.5, 0.5, 0.225], ["Ga", 0.6667, 0.8333, 0.225], ["Ga", 0.5, 0.0, 0.225], ["Ga", 0.6667, 0.3333, 0.225], ["Ga", 0.8333, 0.6667, 0.225], ["Ga", 0.8333, 0.1667, 0.225], ["N", 0.1667, 0.6667, 0.2389], ["N", 0.3333, 1.0, 0.2389], ["N", 0.1667, 0.1667, 0.2389], ["N", 0.3333, 0.5, 0.2389], ["N", 0.5, 0.8333, 0.2389], ["N", 0.5, 0.3333, 0.2389], ["N", 0.6667, 0.6667, 0.2389], ["N", 0.8333, 1.0, 0.2389], ["N", 0.6667, 0.1667, 0.2389], ["N", 0.8333, 0.5, 0.2389], ["N", 0.0, 0.8333, 0.2389], ["N", 1.0, 0.3333, 0.2389], ["H", 0.3333, 1.0, 0.261], ["H", 0.1667, 0.1667, 0.261], ["H", 0.3333, 0.5, 0.261], ["H", 0.5, 0.8333, 0.261], ["H", 0.6667, 0.6667, 0.261], ["H", 0.6667, 0.1667, 0.261], ["H", 0.8333, 0.5, 0.261], ["H", 0.0, 0.8333, 0.261], ["H", 1.0, 0.3333, 0.261], ["O", 0.5488, 0.0514, 0.8151], ["B", 0.6062, 0.5792, 0.8465], ["O", 0.6233, 0.2873, 0.8251], ["O", 0.1394, 0.3018, 0.9604], ["O", 0.0474, 0.4588, 0.9628], ["O", 0.94, 0.4427, 0.6504], ["O", 0.2318, 0.3576, 0.8668], ["Al", 0.7851, 0.799, 0.666], ["O", 0.0363, 0.357, 0.9192], ["O", 0.1636, 0.3925, 0.738], ["B", 0.5294, 0.3834, 0.8824], ["Al", 0.6157, 0.6983, 0.8964], ["Al", 0.2013, 0.948, 0.8844], ["O", 0.2773, 0.8416, 0.8815], ["O", 0.9209, 0.4723, 0.7582], ["O", 0.8182, 0.1551, 0.6514], ["Al", 0.8071, 0.038, 0.8055], ["B", 0.1686, 0.6391, 0.7108], ["O", 0.4243, 0.2927, 0.865], ["O", 0.5403, 0.4916, 0.8257], ["B", 0.1609, 0.4243, 0.8642], ["Al", 0.5748, 0.6124, 0.7246], ["Al", 0.9558, 0.223, 0.8932], ["Al", 0.9764, 0.9652, 0.7242], ["O", 0.8239, 0.6809, 0.6497], ["O", 0.0804, 0.4615, 0.8029], ["O", 0.7752, 0.8612, 0.8959], ["Al", 0.1369, 0.9073, 0.7654], ["O", 0.6618, 0.7573, 0.7494], ["Al", 0.3629, 0.0365, 0.9394], ["O", 0.6137, 0.4796, 0.7299], ["O", 0.6348, 0.2746, 0.6427], ["O", 0.7429, 0.5864, 0.7815], ["O", 0.0354, 0.2283, 0.6915], ["O", 0.4697, 0.991, 0.6474], ["O", 0.134, 0.9962, 0.7081], ["B", 0.153, 0.328, 0.6758], ["Al", 0.9823, 0.3062, 0.8213], ["B", 0.6884, 0.3671, 0.9202], ["O", 0.7743, 0.105, 0.9013], ["Al", 0.9154, 0.0838, 0.6693], ["B", 0.9434, 0.4966, 0.6778], ["Al", 0.6893, 0.9552, 0.877], ["O", 0.195, 0.8906, 0.9573], ["O", 0.5797, 0.3276, 0.9015], ["O", 0.9582, 0.841, 0.7518], ["B", 0.6574, 0.1889, 0.8195], ["Al", 0.4975, 0.6465, 0.6614], ["O", 0.6458, 0.0058, 0.97], ["Al", 0.3275, 0.8398, 0.6648], ["Al", 0.2402, 0.2188, 0.8862], ["O", 0.6171, 0.678, 0.6895], ["Al", 0.4454, 0.8953, 0.8938], ["O", 0.4747, 0.6945, 0.9714], ["O", 0.3701, 0.3589, 0.9691], ["O", 0.6902, 0.7189, 0.8474], ["O", 0.4986, 0.33, 0.6847], ["O", 0.1174, 0.7412, 0.7849], ["Al", 0.2344, 0.719, 0.8517], ["B", 0.1015, 0.7949, 0.8114], ["Al", 0.7602, 0.2733, 0.6658], ["O", 0.4916, 0.9951, 0.9253], ["O", 0.7792, 0.5113, 0.9228], ["O", 0.2413, 0.8891, 0.7341], ["O", 0.263, 0.0899, 0.7645], ["O", 0.7449, 0.9547, 0.8411], ["B", 0.4468, 0.3455, 0.6594], ["O", 0.53, 0.7974, 0.8895], ["Al", 0.0494, 0.7727, 0.9341], ["O", 0.0334, 0.119, 0.8938], ["O", 0.1743, 0.7946, 0.647], ["O", 0.6229, 0.1927, 0.6924], ["B", 0.3336, 0.1894, 0.7839], ["O", 0.089, 0.6558, 0.9206], ["Al", 0.1399, 0.542, 0.9292], ["O", 0.5875, 0.5322, 0.8775], ["O", 0.316, 0.5999, 0.9327], ["B", 0.3132, 0.8051, 0.733], ["B", 0.8301, 0.3514, 0.7454], ["Al", 0.0959, 0.0555, 0.8266], ["O", 0.0968, 0.9155, 0.8048], ["O", 0.3721, 0.214, 0.6457], ["O", 0.2063, 0.5623, 0.8654], ["O", 0.8929, 0.6939, 0.9573], ["O", 0.5493, 0.6305, 0.93], ["O", 0.2953, 0.078, 0.9096], ["Al", 0.4704, 0.3095, 0.8253], ["B", 0.238, 0.9689, 0.7093], ["O", 0.1894, 0.6519, 0.7406], ["B", 0.2768, 0.4564, 0.7211], ["O", 0.2661, 0.4313, 0.6903], ["O", 0.6451, 0.7943, 0.6442], ["O", 0.9381, 0.9761, 0.6452], ["O", 0.4017, 0.5544, 0.7306], ["Al", 0.4791, 0.143, 0.6675], ["O", 0.0072, 0.3303, 0.8604], ["O", 0.9322, 0.9091, 0.847], ["O", 0.4705, 0.3044, 0.7821], ["O", 0.8851, 0.2022, 0.9574], ["O", 0.9814, 0.0933, 0.745], ["O", 0.3376, 0.9997, 0.6886], ["O", 0.6891, 0.3199, 0.7458], ["O", 0.7098, 0.0107, 0.7749], ["O", 0.3878, 0.8232, 0.8319], ["O", 0.794, 0.2072, 0.8169], ["Al", 0.0062, 0.244, 0.7309], ["O", 0.8557, 0.935, 0.6946], ["O", 0.1021, 0.7446, 0.8374], ["O", 0.4403, 0.849, 0.7447], ["O", 0.0611, 0.5586, 0.6942], ["O", 0.5526, 0.003, 0.8645], ["O", 0.4507, 0.1383, 0.9691], ["O", 0.1789, 0.061, 0.8611], ["O", 0.8056, 0.8611, 0.803], ["Al", 0.693, 0.1104, 0.9368], ["B", 0.4934, 0.9547, 0.8365], ["Al", 0.0794, 0.5648, 0.7746], ["O", 0.2871, 0.3095, 0.92], ["Al", 0.7976, 0.7558, 0.7732], ["Al", 0.5974, 0.8739, 0.7559], ["B", 0.7938, 0.8511, 0.8344], ["O", 0.864, 0.2675, 0.7307], ["O", 0.2928, 0.7523, 0.7008], ["Al", 0.9501, 0.9386, 0.8852], ["B", 0.4452, 0.6404, 0.9433], ["O", 0.2859, 0.1873, 0.8124], ["O", 0.7078, 0.2763, 0.9355], ["B", 0.7827, 0.5609, 0.9495], ["B", 0.2719, 0.3269, 0.9475], ["O", 0.9964, 0.148, 0.8148], ["O", 0.6876, 0.4882, 0.9705], ["O", 0.8134, 0.4398, 0.6897], ["O", 0.3677, 0.6902, 0.65], ["Al", 0.6428, 0.3552, 0.7089], ["O", 0.0347, 0.8587, 0.9028], ["Al", 0.636, 0.4283, 0.7658], ["O", 0.4694, 0.4726, 0.6468], ["O", 0.1444, 0.3065, 0.6472], ["B", 0.0157, 0.3202, 0.9504]]}, "definitions": "The barrier for holes is the channel's valence edge less the insulator's, and that for electrons is the insulator's conduction edge less the channel's. By our own rule, the glass's valence edge passes over one filled level for every 20 anions, which in oxides usually puts it 0.2 to 0.7 eV under the highest, and with nitrogen can put it further. Its conduction edge passes over up to as many empty levels that are spread over fewer than ten atoms.", "run_times": ["r²SCAN and HSE06 on the channel's crystal (4 atoms): 11 s on 16 vCPUs (Intel Xeon).", "melt, quench and vibrations of the glass with PET-MAD, 6 runs (125 atoms): 1,230 to 2,895 s each on 4 vCPUs (AMD EPYC, Intel Xeon).", "r²SCAN relaxation of the glass in the DFT code, 6 runs (125 atoms): 151 to 278 s each on 16 vCPUs (AMD EPYC).", "levels of the glass in the DFT code, once with HSE06 and twice with dielectric-dependent PBE0, 6 runs (125 atoms): 172 to 465 s each on 16 vCPUs (AMD EPYC, Intel Xeon).", "melt and quench of the insulator on the channel with PET-MAD, 10 runs (307 atoms): 776 to 2,250 s each on 16 vCPUs (AMD EPYC, Intel Xeon).", "r²SCAN relaxation of the stack in the DFT code, 10 runs (397 atoms): 310 to 923 s each on 16 vCPUs (AMD EPYC)."]}